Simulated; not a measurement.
{"material": "amorphous Sn₅₈In₂₄Ga₁₈ oxide", "nominal_atomic_percent": {"Ga": 6.45, "In": 8.6, "O": 64.16, "Sn": 20.79}, "how_its_cells_were_made": "The learned potential PET-MAD-S 1.6 cooled 6 melts of about 101 atoms (starting temperature 3400 to 4200 K) at 74 to 93 K/ps, with its pressure corrected to DFT's, to 45% of their starting temperature, and then to 300 K in a few ps. VASP, in r²SCAN+rVV10 without spin, then relaxed each glass's atoms and volume at 0 K. Springs kept the hot anions from pairing. So fast a quench leaves more disorder than a real glass has, and the composition may really crystallise or unmix.", "cell": "Number 4 of 6. One cell's values scatter about the glass's.", "atoms_in_the_cell": {"Ga": 6, "In": 8, "O": 63, "Sn": 21}, "structure": {"method": "A learned potential's quench, last relaxed in r²SCAN+rVV10 by our DFT code.", "cubic_cell_side_angstrom": 10.842, "positions_angstrom": {"Ga": [[1.18, 8.91, 4.77], [1.72, 5.39, 1.07], [8.96, 9.52, 3.25], [6.96, 6.99, 10.08], [9.54, 9.61, 7.0], [6.14, 0.77, 10.73]], "In": [[7.57, 6.87, 5.86], [4.09, 3.32, 10.22], [10.03, 6.44, 9.5], [7.69, 1.37, 5.43], [2.18, 2.81, 7.09], [3.17, 0.53, 5.19], [3.89, 10.17, 9.89], [9.92, 3.89, 3.05]], "O": [[1.98, 10.63, 1.07], [0.36, 5.07, 10.71], [10.61, 2.49, 7.75], [3.38, 5.66, 1.93], [9.73, 0.31, 2.88], [1.9, 10.04, 9.27], [3.59, 4.5, 6.97], [3.19, 8.58, 2.79], [2.81, 6.88, 7.36], [4.85, 1.21, 9.4], [6.38, 0.12, 6.77], [0.88, 4.93, 2.67], [4.15, 9.42, 8.02], [5.71, 2.41, 0.71], [5.58, 7.88, 2.95], [9.13, 6.29, 2.1], [5.68, 3.55, 8.67], [10.43, 9.9, 0.47], [10.78, 5.12, 8.05], [6.0, 5.54, 6.84], [10.79, 1.76, 10.48], [8.16, 8.39, 7.26], [6.21, 6.72, 0.88], [5.42, 3.87, 3.03], [8.04, 0.86, 10.77], [7.09, 1.11, 3.49], [6.58, 9.85, 9.68], [6.95, 5.72, 4.2], [0.4, 9.01, 6.58], [3.43, 1.59, 3.15], [9.89, 5.43, 4.59], [7.97, 5.67, 9.39], [8.62, 7.85, 10.16], [7.98, 9.07, 1.72], [8.35, 4.89, 6.67], [2.61, 3.44, 0.91], [4.65, 10.36, 4.12], [1.36, 1.32, 5.89], [4.06, 5.4, 10.0], [4.17, 6.4, 4.83], [10.6, 8.63, 3.56], [9.55, 2.66, 4.95], [3.4, 4.01, 4.58], [0.75, 7.79, 9.23], [7.74, 2.1, 7.69], [6.1, 2.85, 5.77], [2.24, 3.06, 9.12], [8.47, 3.4, 1.78], [3.76, 1.5, 6.88], [0.53, 2.21, 2.79], [3.34, 8.28, 10.84], [1.51, 10.55, 3.89], [5.84, 8.22, 6.0], [9.35, 10.41, 8.69], [4.87, 10.56, 0.89], [1.4, 7.02, 4.64], [9.34, 10.8, 5.56], [8.07, 8.21, 4.22], [1.19, 4.14, 5.79], [1.02, 7.23, 1.33], [8.99, 3.4, 9.6], [2.84, 9.15, 5.74], [5.75, 7.41, 8.79]], "Sn": [[4.46, 5.91, 8.15], [9.21, 1.5, 9.06], [6.82, 2.64, 2.34], [7.4, 7.09, 2.63], [10.81, 6.7, 3.16], [10.84, 1.06, 4.48], [8.49, 9.71, 10.68], [1.29, 8.79, 0.06], [2.11, 8.73, 7.74], [4.3, 7.33, 1.48], [2.49, 5.65, 5.62], [0.33, 3.57, 9.45], [3.43, 3.54, 2.69], [10.14, 4.23, 6.28], [4.47, 8.39, 4.59], [6.17, 9.16, 7.72], [0.23, 0.81, 1.37], [5.57, 1.83, 7.52], [7.55, 4.12, 8.3], [5.4, 4.64, 5.04], [3.53, 10.57, 2.4]]}}, "density": {"method": "The volume that VASP's r²SCAN+rVV10 gave after the learned potential's quench.", "known_error": "It was 4% from the measured density (root mean square) in 45 oxide glasses and dense films.", "g_per_cm3": 6.3}, "thermal_conductivity": {"method": "Calculated by the harmonic theory of Allen and Feldman, in r²SCAN+rVV10 without spin, by our plane-wave PAW DFT code. That relaxed the cell's atoms again at its volume, to 0.003 eV/Å, and found its force constants by perturbation theory, at 500 eV and Γ. They were interpolated to 4×4×4 wavevectors, with the long-ranged forces of the Born charges. A mode's diffusivity sums its couplings to the others by the heat flux, and we gave that sum's delta function a Gaussian's standard deviation of 1.1 meV, which is four spacings of the lower half of the modes. The modes have Bose–Einstein statistics, and the structure is frozen at every temperature. Anharmonicity, the long free paths of sound waves, any electrons' heat and a film's interfaces are left out.", "known_error": "It usually reads low, and it failed its check on films. For about 55 bulk oxide glasses at room temperature, it gave a median 0.8 of the measured value, and 0.65 to 1.1 for eight in ten. About a quarter of those were measured as diffusivities, which we multiplied by our own heat capacities. For 19 oxide and nitride films the median was 0.8 too, but that range was 0.5 to 1.6, and it predicted the changes between one laboratory's films no better than assuming none. In–Zn and In–Ga–Zn oxides read 0.45 to 0.75, and no oxide of Hf or Zr could be checked. Other temperatures are nearly unchecked, and the cold values can be much lower still, as Si₃N₄'s was at 100 K.", "at_300_k_w_per_m_k": 0.735, "along_x_y_and_z_at_300_k_w_per_m_k": [0.731, 0.741, 0.733], "by_temperature_w_per_m_k": {"100 K": 0.391, "150 K": 0.525, "200 K": 0.62, "250 K": 0.687, "300 K": 0.735, "400 K": 0.794, "500 K": 0.826, "600 K": 0.846}}, "dielectric_response": {"method": "Perturbation theory in r²SCAN+rVV10 by our DFT code, on a shifted 2×2×2 mesh, with the ions' part from the harmonic modes at Γ. One soft mode can dominate that part in a cell.", "known_error": "These weren't themselves checked against measurements. In 356 oxide cells both constants were a median 2% above those of a method in VASP, whose static constant erred by about 25% against measured oxides. That one was 1.6 to 1.8 times too high for five of nine films with much La or Zr, and only 0.4 to 0.6 of the four highest measured constants, those of Nb₂O₅, SrTa₂O₆, LaLuO₃ and a bismuth borate.", "electronic_dielectric_constant": 4.14, "static_dielectric_constant": 13.4, "mean_born_charges_e": {"Ga": 3.06, "In": 3.31, "O": -2.05, "Sn": 4.03}}, "run_times": ["r²SCAN+rVV10 relaxation, perturbation theory with a field and Allen–Feldman sums in our DFT code (98 atoms): 626 s on 16 vCPUs (AMD EPYC)."]}